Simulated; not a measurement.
{"formula": "Ta2Ni9Zn", "space_group": "P4/mmm", "property": "optical response and colour of a metal", "method": {"name": "r²SCAN", "program": "dft", "known_error": "In our tests on 21 metals, its reflectance near 633 nm missed the measured one by 4 percentage points in the median, but by 19 to 28 in copper, TiN and AuAl₂, and in an earlier test by 38 in VN."}, "notes": ["The spectrum is that of independent particles, without local fields or spin–orbit coupling. The free electrons' damping isn't calculated, but taken as 0.1 eV. The transitions between bands are smeared by 0.1 eV, and their lifetimes, which would smooth peaks and dips, are left out.", "A reflectance is a flat surface's at normal incidence, and the colour is that of its mirror reflection in daylight. They and ε are means over polarisations. The film is free-standing and has that mean ε, and the sunlight is AM1.5G. The sphere is far smaller than the wavelength, and a value for a range is a mean over photon energy.", "The lowest plasmon is taken as the first energy at which ε₁ rises through zero with an ε₂ under 2, or under 5 if that zero is sharp. The strongest peak of energy loss can lie far higher. Over 8 eV ε₁ often grazes zero, so the plasmon can be many eV wide, and another zero could have counted. Its energy hasn't been tested against measurement."], "values": {"unscreened_plasma_energy_of_free_electrons_eV": 2.24, "least_unscreened_plasma_energy_over_polarisations_eV": 1.82, "polarisation_of_plasmon_and_onset": "across c", "lowest_plasmon_eV": 16.24, "interband_onset_eV": null, "reflectance_percent": {"450 nm": 62, "550 nm": 63, "633 nm": 60, "650 nm": 61}, "permittivity_at_633_nm": {"ε1": 4.8, "ε2": 35}, "interband_ε2": {"0.5 eV": 7.5, "0.75 eV": 24, "1 eV": 47, "1.25 eV": 63, "1.5 eV": 54, "2 eV": 36, "3 eV": 22, "5 eV": 8.2}, "colour_CIELAB": {"L*": 83, "a*": 0, "b*": 0, "C*": 0}, "sunlight_absorbed_by_an_opaque_piece_percent": 37, "daylight_through_a_10_nm_film_percent": 12, "width_of_hyperbolic_range_eV": 0.0, "absorption_of_a_small_sphere_in_water_um2_per_um3": {"400 to 700 nm": 9.1, "700 to 1350 nm": 2.3}, "mean_interband_ε2_from_800_to_2500_nm": 42}, "structure": {"cell": {"a": 3.616, "c": 10.697}, "sites": [["Ta", "2g", 0, 0, 0.3247], ["Ni", "1c", 0.5, 0.5, 0], ["Ni", "2e", 0, 0.5, 0.5], ["Ni", "2h", 0.5, 0.5, 0.3331], ["Ni", "4i", 0, 0.5, 0.1635], ["Zn", "1a", 0, 0, 0]], "relaxed_in": "r²SCAN", "starting_structure": "a calculated one from the Alexandria database"}, "ground_state": {"method": "r²SCAN", "program": "dft", "energy_above_hull_meV_per_atom": 8, "magnetic_order": "none"}, "notes_on_the_results": {"notes": ["The free electrons' plasma energy is 2.24 eV (2.4 across c and 1.8 along c). The plasmon is given for light polarised across c, where the crystal conducts best. That polarisation's ε₁ first rises through zero at 0.32 eV, but with an ε₂ of 23 that is too damped to count as a plasmon. The lowest zero that is sharp, or has little loss, is the plasmon at 16.24 eV.", "Up to 8 eV, the mean ε₂ of the transitions between bands has a local peak of 66 at 1.3 eV. For light polarised across c, the ε₂ of the transitions between bands is already over 1 at 0.3 eV, the lowest energy that is looked at, so no onset is given. A clear window, in which it stays under 1 just above the plasmon, is looked for only where the plasmon lies under 5 eV.", "At 633 nm, depending on the polarisation, it reflects 59% across c and 63% along c, a contrast of 4 points.", "The absorption of a small sphere of it in water has no strong, clear peak between 0.5 and 5 eV, but rises to 66 μm² per μm³ by 5 eV. The sphere's plasmon needs ε₁ near −3.5 and a small ε₂.", "From 2.34 eV to 2.54 eV, ε₁ is negative for one polarisation and positive for another, and that is the widest of several such stretches. But to count as hyperbolic it has to be larger in size than ε₂ in both, and no such range is 0.05 eV wide. Within that stretch it comes nearest at 2.44 eV, where ε is 0.58 + 29i across c and −6.1 + 27i along c."]}, "run_times": {"this_property": ["r²SCAN single point with independent-particle optics (12 atoms, 432 k-points, 203 bands, k·p interpolation between the k-points): 4.5 min on 4 vCPUs (AMD EPYC)."]}}